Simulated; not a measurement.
{"formula": "FeIn(BO3)2", "space_group": "R-3", "property": "relaxed structure and formation energy", "method": {"name": "r²SCAN+U (U = 2.5 eV on Fe)", "program": "dft", "known_error": "On oxides and halides with a U in our tests, it missed measured formation enthalpies by 0.03 eV per atom and volumes by 1% on average. Its competing phases and elements may have used any of our builds. Put on one zero, their energies agreed within 0.13 meV per atom in nine of ten, but about one magnetic run in fifty ended in another state."}, "notes": ["A learned potential took the relaxation's first steps, and DFT finished it. No distortion of lower symmetry was looked for, except any that an order of spins or orbitals brings, so the crystal may be unstable against one.", "The hull is built from a list of measured and predicted phases of these elements, in the same method. Most of those were relaxed by a learned potential and then loosely by DFT, which in a few left the potential's cell as it was.", "The energies of the metals with a U, and of O₂, F₂ and Cl₂, each have a shift that is fitted to measured formation enthalpies.", "Our list of phases has no other structure of this formula, so none was compared.", "Its gap is called direct or indirect in the zone of the magnetic cell, which is twice as large as the crystal's primitive cell and folds its bands.", "In our tests on oxides, the gap in r²SCAN with a U missed measured ones by 0.5 eV on average, and was about as often too wide as too narrow.", "r²SCAN+U can choose the wrong magnetic order, or give one to a crystal that really has none."], "structure": {"cell": {"a": 4.74, "c": 15.019}, "sites": [["Fe", "3a", 0, 0, 0], ["In", "3b", 0, 0, 0.5], ["B", "6c", 0, 0, 0.2541], ["O", "18f", 0.0162, 0.2981, 0.7468]], "relaxed_in": "r²SCAN+U (U = 2.5 eV on Fe)", "before_relaxation": {"source": "a calculated one, made by putting other elements into a structure from the Materials Project or the Crystallography Open Database and relaxing it with the learned potential PET-OMat", "space_group": "R-3", "cell": {"a": 4.786, "c": 15.218}, "sites": [["Fe", "3a", 0, 0, 0], ["In", "3b", 0, 0, 0.5], ["B", "6c", 0, 0, 0.2544], ["O", "18f", 0.0169, 0.2978, 0.7466]]}}, "values": {"formation_energy_eV_per_atom": -2.283, "energy_above_hull_meV_per_atom": 3, "band_gap_eV": 2.62, "gap_is_direct": false, "least_direct_gap_eV": 2.64, "density_g_per_cm3": 4.91, "volume_Å3_per_atom": 9.74, "magnetic_order": "antiferromagnetic", "kind_of_order_is_decided_in_this_method": true, "net_moment_μB_per_formula_unit": 0.0, "dimensions_of_bonding": 3, "is_polar": false, "nearest_neighbours_Å": {"B–O": 1.38, "Fe–O": 2.03, "In–O": 2.18}, "neighbours": {"Fe": "6 O at 2.03 Å [FeO₆ octahedron]", "In": "6 O at 2.18 Å [InO₆ octahedron]", "B": "3 O at 1.38 Å", "O": "1 B at 1.38 Å, 1 Fe at 2.03 Å and 1 In at 2.18 Å"}, "shortest_distances_of_other_pairs_Å": {"Fe–In": 3.71}, "lowest_mixture_of_other_formulas": [{"formula": "FeBO3", "space_group": "R-3c", "share_of_atoms": 0.5, "formation_energy_eV_per_atom": -2.195, "structure_is_from": "the Materials Project"}, {"formula": "InBO3", "space_group": "R-3c", "share_of_atoms": 0.5, "formation_energy_eV_per_atom": -2.376, "structure_is_from": "the Materials Project"}], "energy_above_that_mixture_meV_per_atom": 3}, "notes_on_the_results": {"notes": ["Through its 6 O, Fe shares corners with 6 In and 6 B. Through its 6 O, In shares corners with 6 Fe and 6 B. Through its 3 O, B shares corners with 3 Fe and 3 In.", "The formation energy is relative to Fe's fitted energy, tetragonal In, α-rhombohedral B and O₂'s fitted energy.", "The relaxed crystal is itself among the listed phases, one from Alexandria.", "Occupations of the d shells' natural orbitals, out of 1 for each spin, with U = 2.5 eV on Fe: Fe, majority 1.00 × 3, 0.99 × 2 and minority 0.24 × 2, 0.09, 0.07, 0.06."]}, "run_times": {"relaxation_and_ground_state": ["r²SCAN+U single point, 9 runs: from 4 s (10 atoms, 81 k-points, spin-polarised, light settings) to 24 s (10 atoms, 432 k-points, spin-polarised) on 4 vCPUs (AMD EPYC), summing to 81 s.", "r²SCAN+U single point, 3 runs (20 atoms, spin-polarised): from 6 s (64 k-points, light settings) to 23 s (216 k-points) on 16 vCPUs (AMD EPYC), summing to 36 s.", "r²SCAN+U relaxation (10 atoms, 100 k-points, spin-polarised, 5 steps): 7 s on 16 vCPUs (AMD EPYC).", "r²SCAN+U single point with band energies, 2 runs (20 atoms, 216 k-points, spin-polarised): 30 s (bands at 196 k-points) and 30 s (bands at 76 k-points) on 16 vCPUs (AMD EPYC).", "Together these used 33 vCPU-minutes."]}}